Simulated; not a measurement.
{"material": "amorphous B₀.₆Dy₀.₄O₀.₉₁N₀.₃₉ on 4H-SiC", "family": "amorphous insulators on GaN and silicon carbide", "design": {"channel": "4H-SiC", "host": "B", "guest": "Dy", "share": 0.4, "nitrogen": 0.3}, "what": "one cell of amorphous B₀.₆Dy₀.₄O₀.₉₁N₀.₃₉", "formula": "Dy21B31N20O48", "method": "Quenched from the melt with the learned potential PET-MAD, which also gave the vibrations, and relaxed with its cell in r²SCAN (our DFT code). The gap with vibrations is from one snapshot, so its difference from the gap at rest is noisy. A gap is at Γ. It passes over one filled level for every 20 anions, and up to as many empty ones that are spread over fewer than ten atoms. The optical permittivity is from r²SCAN in VASP.", "check_against_measurements": {"summary": "Barriers for holes were compared with 18 photoemission values from three groups, mostly of simple oxides on GaN. A change of insulator within one group's values was 0.63 eV off, against 1.03 eV for predicting no change, but among the metal oxides alone it was hardly better than predicting no change. Barriers for electrons failed the same check (1.6 eV off, no better than no change), and oxynitrides, the interface's own dipole and the other properties are unchecked.", "properties": {"barrier for holes": {"bar": "missed, with an error in a change of 0.63 eV, where 0.5 was allowed and predicting no change gives 1.03", "least_change_taken_as_resolved": "0.65 eV"}}, "failed": {"barrier for electrons": "an error in a change of 1.63 eV, against a bar of 0.50 and 1.60 for predicting no change"}}, "known_limit": "Against 12 measured cases on GaN and SiC, ten of this method's conduction edges were within about 0.8 eV, as often high as low. MgO's was about 3 eV too low, and that of an oxide of Al and Ti 1.5 eV too high. So a change in the barrier for electrons between insulators was no better than predicting none. Where our DFT code holds a lanthanide's 4f shell in the core, it uses pslibrary's PAW files with an added f projector. That projector was set by agreement with VASP, so a repeat in VASP isn't wholly independent.", "caveats": ["The learned potential treated Dy as Y. DFT has Dy with its 4f shell in the core, so the edges leave out any 4f levels.", "By our own rule, a cell is partly crystallised if its cations' strongest Bragg peak is over half a perfect crystal's. Glassy ones have 0.15 to 0.4 of it, and some lie between.", "The hybrid's gaps of these glasses can miss those of real films by about 2 eV either way. Silica's is 9.9 eV against a measured 8.9 (Afanas'ev and Stesmans, 2000), and MgO's barriers on GaN are 2.3 eV for holes and 0.1 for electrons, against a measured 1.2 and 2.8 (Supardan and colleagues, 2019)."], "quench_ps": 14.1, "partly_crystallised": false, "density_g_cm3": 5.248, "optical_permittivity_zz": 3.376, "gap_ev": {"r2scan": 3.663, "hse06": 4.572, "dielectric_dependent_pbe0": 5.712, "dielectric_dependent_pbe0_with_vibrations": 5.568}, "cations": {"B": {"anions_around": 2.968, "median_bond_angstrom": 1.423}, "Dy": {"anions_around": 6.714, "median_bond_angstrom": 2.342}}, "largest_force_left_ev_angstrom": 0.639, "structure_from_learned_potential": {"lattice_angstrom": [[11.582, 0.0, 0.0], [0.0, 11.582, 0.0], [0.0, 0.0, 11.582]], "sites_fractional": [["N", 0.8166, 0.822, 0.8486], ["O", 0.1621, 0.8249, 0.032], ["N", 0.7301, 0.353, 0.8069], ["O", 0.2402, 0.6423, 0.0853], ["N", 0.7542, 0.7353, 0.1768], ["O", 0.2442, 0.4338, 0.2507], ["O", 0.5043, 0.2321, 0.415], ["Dy", 0.3807, 0.1546, 0.303], ["Dy", 0.257, 0.1869, 0.788], ["Dy", 0.9047, 0.7078, 0.7162], ["O", 0.4177, 0.2157, 0.9739], ["N", 0.2572, 0.7169, 0.8807], ["O", 0.0372, 0.7494, 0.2526], ["N", 0.2583, 0.2835, 0.4191], ["B", 0.4519, 0.2786, 0.072], ["N", 0.3877, 0.8096, 0.3787], ["B", 0.6171, 0.9588, 0.962], ["B", 0.6609, 0.2779, 0.7351], ["Dy", 0.0937, 0.9286, 0.8646], ["Dy", 0.1762, 0.625, 0.2791], ["O", 0.3064, 0.6213, 0.4132], ["Dy", 0.9959, 0.4157, 0.8318], ["Dy", 0.9309, 0.4188, 0.3272], ["B", 0.9906, 0.1612, 0.7368], ["Dy", 0.7888, 0.0098, 0.7585], ["Dy", 0.8517, 0.0326, 0.132], ["B", 0.3862, 0.9311, 0.3675], ["O", 0.32, 0.0124, 0.4239], ["O", 0.9286, 0.68, 0.5166], ["B", 0.7339, 0.4803, 0.7854], ["B", 0.2603, 0.4802, 0.8192], ["B", 0.0047, 0.5925, 0.5269], ["Dy", 0.2218, 0.4378, 0.0455], ["O", 0.5571, 0.5297, 0.4755], ["Dy", 0.5713, 0.5088, 0.1068], ["Dy", 0.5605, 0.8077, 0.3001], ["B", 0.2316, 0.734, 0.0053], ["O", 0.8222, 0.5845, 0.3218], ["O", 0.1912, 0.0887, 0.9652], ["N", 0.7011, 0.8829, 0.0295], ["Dy", 0.9116, 0.815, 0.3709], ["N", 0.8382, 0.892, 0.5965], ["B", 0.3156, 0.739, 0.4531], ["N", 0.9653, 0.0869, 0.837], ["O", 0.0182, 0.9256, 0.4931], ["B", 0.9643, 0.279, 0.0526], ["O", 0.84, 0.5296, 0.7754], ["O", 0.0936, 0.3085, 0.3317], ["N", 0.1533, 0.5282, 0.8656], ["B", 0.775, 0.3823, 0.122], ["B", 0.3176, 0.3058, 0.5336], ["O", 0.0284, 0.8675, 0.6872], ["B", 0.9616, 0.8966, 0.5942], ["B", 0.2077, 0.3581, 0.3275], ["N", 0.5157, 0.2208, 0.1594], ["O", 0.8403, 0.2729, 0.3874], ["O", 0.9218, 0.1373, 0.644], ["O", 0.4515, 0.721, 0.7898], ["B", 0.8867, 0.1467, 0.9111], ["O", 0.2012, 0.0175, 0.739], ["O", 0.6343, 0.5424, 0.7811], ["B", 0.7781, 0.329, 0.9192], ["B", 0.5837, 0.1214, 0.1213], ["O", 0.8812, 0.9861, 0.3093], ["O", 0.0412, 0.5246, 0.1699], ["N", 0.8977, 0.3758, 0.1348], ["O", 0.2406, 0.1639, 0.163], ["B", 0.7394, 0.8201, 0.5649], ["B", 0.7731, 0.6471, 0.2477], ["Dy", 0.2256, 0.5783, 0.5824], ["O", 0.704, 0.7354, 0.6367], ["O", 0.4216, 0.3948, 0.0733], ["O", 0.9317, 0.5413, 0.9988], ["O", 0.0619, 0.541, 0.4333], ["Dy", 0.9016, 0.1048, 0.4586], ["O", 0.7194, 0.3808, 0.014], ["O", 0.3408, 0.4162, 0.563], ["B", 0.9596, 0.4813, 0.094], ["O", 0.9178, 0.8827, 0.0254], ["Dy", 0.1995, 0.9501, 0.566], ["O", 0.2818, 0.3696, 0.8547], ["O", 0.6715, 0.1613, 0.7274], ["Dy", 0.0, 0.7167, 0.0686], ["O", 0.0455, 0.7123, 0.8643], ["O", 0.4358, 0.0749, 0.8386], ["O", 0.7924, 0.0858, 0.9483], ["Dy", 0.5304, 0.1496, 0.5828], ["N", 0.249, 0.7662, 0.5521], ["B", 0.5482, 0.5649, 0.3729], ["O", 0.701, 0.4037, 0.2103], ["N", 0.8867, 0.2742, 0.9363], ["B", 0.1474, 0.6521, 0.8628], ["N", 0.549, 0.609, 0.2674], ["B", 0.2073, 0.1265, 0.0664], ["O", 0.6206, 0.6808, 0.021], ["O", 0.5758, 0.3246, 0.6649], ["N", 0.5532, 0.0549, 0.018], ["N", 0.3362, 0.5541, 0.7534], ["O", 0.0688, 0.2526, 0.7443], ["O", 0.4665, 0.9781, 0.2875], ["O", 0.0956, 0.1409, 0.4658], ["B", 0.8164, 0.8627, 0.96], ["B", 0.4702, 0.1122, 0.9462], ["B", 0.3518, 0.6675, 0.8099], ["B", 0.6882, 0.9696, 0.4531], ["O", 0.4914, 0.9855, 0.664], ["B", 0.1423, 0.2295, 0.4172], ["O", 0.039, 0.5599, 0.6374], ["N", 0.6885, 0.0819, 0.4638], ["Dy", 0.6629, 0.2346, 0.3232], ["O", 0.9693, 0.1714, 0.1049], ["O", 0.3369, 0.215, 0.6081], ["Dy", 0.4988, 0.494, 0.6527], ["Dy", 0.63, 0.7417, 0.818], ["B", 0.6863, 0.7643, 0.0737], ["O", 0.071, 0.3361, 0.0144], ["N", 0.6858, 0.8505, 0.45], ["B", 0.5079, 0.9926, 0.7775], ["N", 0.5985, 0.9381, 0.8423], ["O", 0.6804, 0.0999, 0.1857]]}, "structure_after_r2scan": {"lattice_angstrom": [[11.373, -0.088, -0.097], [-0.088, 11.308, 0.141], [-0.097, 0.141, 11.803]], "sites_fractional": [["N", 0.8312, 0.8364, 0.8404], ["O", 0.1928, 0.7482, 0.0762], ["N", 0.7173, 0.3558, 0.818], ["O", 0.3468, 0.6127, 0.0788], ["N", 0.7577, 0.741, 0.1792], ["O", 0.2681, 0.4405, 0.2529], ["O", 0.5036, 0.2368, 0.4003], ["Dy", 0.3693, 0.1653, 0.2958], ["Dy", 0.2576, 0.1936, 0.7793], ["Dy", 0.9051, 0.7112, 0.7202], ["O", 0.4201, 0.2075, 0.9664], ["N", 0.2805, 0.7219, 0.8933], ["O", 0.0469, 0.7341, 0.257], ["N", 0.2568, 0.2972, 0.4242], ["B", 0.4567, 0.2618, 0.0665], ["N", 0.3782, 0.8057, 0.3574], ["B", 0.6196, 0.9535, 0.9494], ["B", 0.6537, 0.2891, 0.7347], ["Dy", 0.0755, 0.9361, 0.8524], ["Dy", 0.2164, 0.6445, 0.2419], ["O", 0.2898, 0.6181, 0.4117], ["Dy", 0.993, 0.4314, 0.8392], ["Dy", 0.925, 0.426, 0.3293], ["B", 0.9873, 0.1727, 0.7284], ["Dy", 0.7854, 0.0161, 0.7462], ["Dy", 0.8474, 0.0158, 0.1344], ["B", 0.3685, 0.9309, 0.3488], ["O", 0.3039, 0.0104, 0.4085], ["O", 0.9198, 0.6677, 0.5302], ["B", 0.72, 0.4854, 0.8038], ["B", 0.252, 0.485, 0.8322], ["B", 0.988, 0.5717, 0.5522], ["Dy", 0.2333, 0.4253, 0.0562], ["O", 0.5597, 0.5492, 0.4834], ["Dy", 0.5545, 0.5186, 0.1079], ["Dy", 0.5667, 0.8364, 0.2939], ["B", 0.283, 0.6991, 0.016], ["O", 0.8178, 0.5958, 0.3228], ["O", 0.1835, 0.0844, 0.9654], ["N", 0.7097, 0.8784, 0.0123], ["Dy", 0.9132, 0.7867, 0.3649], ["N", 0.8376, 0.8857, 0.5975], ["B", 0.3139, 0.7363, 0.4465], ["N", 0.9553, 0.0988, 0.8285], ["O", 0.0188, 0.914, 0.4858], ["B", 0.9458, 0.2764, 0.0621], ["O", 0.8264, 0.5403, 0.7931], ["O", 0.0977, 0.3212, 0.322], ["N", 0.1577, 0.5386, 0.8929], ["B", 0.7711, 0.3937, 0.1248], ["B", 0.3177, 0.3174, 0.5341], ["O", 0.0355, 0.8646, 0.6777], ["B", 0.9624, 0.8897, 0.5856], ["B", 0.2142, 0.3722, 0.3289], ["N", 0.5158, 0.197, 0.1535], ["O", 0.8391, 0.2649, 0.3768], ["O", 0.9256, 0.1407, 0.6331], ["O", 0.4602, 0.7127, 0.7688], ["B", 0.8792, 0.1486, 0.9098], ["O", 0.193, 0.0243, 0.7353], ["O", 0.6181, 0.5446, 0.8056], ["B", 0.7685, 0.3336, 0.9279], ["B", 0.5744, 0.0912, 0.12], ["O", 0.8748, 0.969, 0.3093], ["O", 0.0736, 0.5219, 0.1537], ["N", 0.8942, 0.3778, 0.1407], ["O", 0.2393, 0.2039, 0.1365], ["B", 0.7338, 0.8126, 0.5697], ["B", 0.7322, 0.6462, 0.2581], ["Dy", 0.2138, 0.5763, 0.5792], ["O", 0.6991, 0.7291, 0.647], ["O", 0.4271, 0.3783, 0.0738], ["O", 0.9372, 0.5375, 0.9986], ["O", 0.0403, 0.5064, 0.4715], ["Dy", 0.9019, 0.0949, 0.4513], ["O", 0.7152, 0.3966, 0.0168], ["O", 0.3452, 0.4281, 0.5656], ["B", 0.9875, 0.4595, 0.0812], ["O", 0.9314, 0.885, 0.0206], ["Dy", 0.2016, 0.9488, 0.5656], ["O", 0.2709, 0.369, 0.8639], ["O", 0.6673, 0.171, 0.7195], ["Dy", 0.9957, 0.7038, 0.0758], ["O", 0.0584, 0.7303, 0.8751], ["O", 0.429, 0.0696, 0.8318], ["O", 0.7896, 0.0773, 0.9456], ["Dy", 0.5307, 0.1667, 0.5756], ["N", 0.2661, 0.7669, 0.552], ["B", 0.5783, 0.5805, 0.3843], ["O", 0.6906, 0.4048, 0.209], ["N", 0.8754, 0.2742, 0.947], ["B", 0.1588, 0.6657, 0.8826], ["N", 0.6007, 0.6233, 0.2785], ["B", 0.2033, 0.1438, 0.0528], ["O", 0.6142, 0.6844, 0.0264], ["O", 0.5728, 0.3443, 0.6626], ["N", 0.547, 0.0369, 0.0108], ["N", 0.3195, 0.5568, 0.754], ["O", 0.0658, 0.2668, 0.7424], ["O", 0.4456, 0.9865, 0.2706], ["O", 0.0927, 0.1455, 0.4549], ["B", 0.8281, 0.871, 0.9516], ["B", 0.4666, 0.101, 0.9387], ["B", 0.3556, 0.6692, 0.8058], ["B", 0.6778, 0.9659, 0.463], ["O", 0.4851, 0.9977, 0.6552], ["B", 0.1401, 0.2407, 0.4125], ["O", 0.0295, 0.5552, 0.6658], ["N", 0.6833, 0.0812, 0.4652], ["Dy", 0.6622, 0.219, 0.3086], ["O", 0.9623, 0.1656, 0.1107], ["O", 0.3364, 0.2209, 0.6064], ["Dy", 0.4948, 0.5253, 0.6615], ["Dy", 0.6383, 0.7431, 0.8319], ["B", 0.6911, 0.7662, 0.0765], ["O", 0.0535, 0.3539, 0.0261], ["N", 0.6711, 0.8445, 0.4595], ["B", 0.5036, 0.9952, 0.7672], ["N", 0.5985, 0.9404, 0.8298], ["O", 0.6639, 0.0531, 0.1934]]}, "run_times": ["r²SCAN and HSE06 on the channel's crystal in our DFT code (8 atoms): 8 s on 16 vCPUs (Intel Xeon).", "melt, quench and vibrations of the glass with PET-MAD, 6 runs (120 atoms): 1,393 to 1,706 s each on 4 vCPUs (Intel Xeon).", "r²SCAN relaxation of the glass in our DFT code, 6 runs (120 atoms): 277 to 941 s each on 16 vCPUs (Intel Xeon).", "levels of the glass in our DFT code, once with HSE06 and twice with dielectric-dependent PBE0, 6 runs (120 atoms): 308 to 363 s each on 16 vCPUs (Intel Xeon).", "melt and quench of the insulator on the channel with PET-MAD, 10 runs (294 atoms): 1,207 to 2,501 s each on 16 vCPUs (AMD EPYC).", "r²SCAN relaxation of the stack in our DFT code, 10 runs (390 atoms): 227 to 602 s each on 16 vCPUs (Intel Xeon)."]}